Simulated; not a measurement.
{"formula": "Na6Au2O", "space_group": "Fm-3m", "property": "orbital make-up of the electronic states", "method": {"name": "r²SCAN, with Löwdin's projections of the states", "program": "our DFT code", "known_error": "In our tests on 61 crystals, our DFT code and VASP agreed within 0.05 eV on a centre and 1 point on a share nine times in ten, but another choice of orbitals often changes a share by 10 to 60% of itself, and typically moves a centre by 0.1 eV, or by 0.3 for an early metal's d and 0.7 for a metal's p."}, "notes": ["Our DFT code projects the states on free atoms' orbitals, made orthogonal by Löwdin's method, and our own script averages over energy, so counts and shares are approximate.", "A shell's centre is the mean energy of the middle 80% of its filled states, over all its element's atoms, and its marks are the means around their 10% and 90% points. Its count includes its share of the bonds, so a formally empty shell has one too.", "What a shell has below the lowest energy that is counted, as in the 2s bands of N, O and F, is left out, so its count can be short.", "Energies are from the Fermi level, and states are counted down to −12 eV. A shell may have gaps between its marks, so its centre is a mean and needn't be a level. Weight in a distant band can pull a mark far out, and the centre too.", "Densities of states are of both spins, and are converged to about 5%, except beside narrow peaks and in dips. Those at the Fermi level are averaged over about 0.1 eV, so beside a steep edge they take in its tail.", "These states are calculated without spin–orbit coupling, which would split Au 5d."], "caution": "Some of these results are doubtful; see the notes after them.", "values": {"filled_shells": {"Au 5d": {"electrons_per_atom": 9.9, "centre_eV": -4.06, "lower_mark_eV": -4.2, "upper_mark_eV": -3.9}, "O 2p": {"electrons_per_atom": 5.4, "centre_eV": -2.42, "lower_mark_eV": -2.9, "upper_mark_eV": -2.2}}, "states_at_the_fermi_level_per_eV_per_atom": 0.24, "mean_states_per_eV_per_atom_in_ranges_from_the_fermi_level": {"−1.5 to 0 eV": 0.15, "−0.3 to 0 eV": 0.21, "0 to 0.3 eV": 0.28, "0 to 1.5 eV": 0.33}, "shares_at_the_fermi_level_percent": {"O 2p": 5, "Au 5d": 1, "the rest": 94}, "states_at_the_fermi_level_per_eV_per_atom_of_its_element": {"Au 5d": 0.014, "O 2p": 0.1}}, "structure": {"cell": {"a": 9.295}, "sites": [["Na", "24e", 0.2376, 0, 0], ["Au", "8c", 0.25, 0.25, 0.25], ["O", "4a", 0, 0, 0]], "relaxed_in": "r²SCAN", "starting_structure": "a calculated one from the Alexandria database"}, "ground_state": {"method": "r²SCAN", "program": "our DFT code", "energy_above_hull_meV_per_atom": 64, "magnetic_order": "none"}, "notes_on_the_results": {"notes": ["Within 1.5 eV of the Fermi level the density of states, per eV and atom and averaged over about 0.1 eV, is highest (0.41) at +0.75 eV. It stays above half of that from −0.18 to +1.28 eV. Unaveraged, it is under 0.002, as in a gap or a very light band, from about −2.09 to −1.49 eV.", "The rest of the states lies in shells that aren't named, such as most elements' outer s, or in no orbital, as between the atoms. At the Fermi level it is so large that the named shells are a poor description. Most metals' empty p shells aren't projected on, so their neighbours' counts and shares take in part of that weight.", "The remaining notes are on the crystal's structure and ground state.", "Spin–orbit coupling takes the ground state's density of states at the Fermi level from 0.24 to 0.29 per eV per atom."]}, "run_times": {"this_property": ["Our DFT code, r²SCAN single point with density of states (9 atoms, 7×7×7 k-mesh, 12×12×12 k-mesh for the density of states): 30 s on 4 vCPUs (Intel Xeon)."]}}